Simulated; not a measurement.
{"formula": "Sr4Ti3VO12", "space_group": "I4/mmm", "property": "altermagnetism and spin splitting", "method": {"name": "r²SCAN+U (U = 1.4 eV on Ti and 1 eV on V)", "program": "dft", "known_error": "Its classing of a given order agreed with a second analysis for all 137 antiferromagnets in our tests, so it is as sure as the calculated order and structure."}, "notes": ["These values belong to the calculated collinear order, which may well not be the real one, and another order would have others.", "In the calculated order, spins are opposed in all of the V–V pairs at 6.74 Å and in none at 6.76 Å. The real crystal's pattern can be another.", "The remaining notes are on the crystal's structure and ground state.", "r²SCAN+U can choose the wrong magnetic order, or give one to a crystal that really has none.", "A U can give moments to a compound with one d electron that really has none, as it does the metal SrVO₃, and VO₂, whose ions really pair.", "With a U, an order of the d orbitals can distort a crystal far more than it really does."], "caution": "The crystal's structure or ground state is in some doubt; see the notes after the results.", "structure": {"cell": {"a": 7.781, "c": 7.817}, "sites": [["Sr", "8f", 0.25, 0.25, 0.25], ["Ti", "2a", 0, 0, 0], ["Ti", "4c", 0, 0.5, 0], ["V", "2b", 0, 0, 0.5], ["O", "4d", 0, 0.5, 0.25], ["O", "4e", 0, 0, 0.2495], ["O", "8i", 0.251, 0, 0], ["O", "8j", 0.2531, 0.5, 0]], "relaxed_in": "r²SCAN+U (U = 1.4 eV on Ti and 1 eV on V)", "starting_structure": "a calculated one from the Alexandria database"}, "values": {"is_altermagnet": false, "largest_spin_moment_within_a_sphere_μB": 0.77}, "ground_state": {"method": "r²SCAN+U", "program": "dft", "energy_above_hull_meV_per_atom": 5, "magnetic_order": "antiferromagnetic", "kind_of_order_is_decided_in_this_method": false}, "notes_on_the_results": {"notes": ["It isn't an altermagnet, since a translation takes one spin's atoms to the other's, which makes the two spins' bands the same at every k-point. None of the orders that were searched is one.", "The remaining notes are on the crystal's structure and ground state.", "The crystal's structure is within 0.1 Å of space group Im-3m.", "The crystal's relaxation began in space group Im-3m with 20 atoms in the primitive cell, and didn't keep that symmetry.", "The magnetic order is undecided, since the lowest states are too close to rank with confidence.", "The gap depends on the order: in r²SCAN+U and on the same k-points, another state, with a net moment of 1.0 μB per formula unit, has a gap that is 0.16 eV narrower."]}}